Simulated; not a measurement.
{"property": "adsorption energy", "adsorbate": "Ti(NMe2)4", "adsorbate_name": "tetrakis(dimethylamido)titanium", "adsorbate_formula": "C8H24N4Ti", "surface": "bare MgO(100)", "series": ["Adsorption of compounds of Ti on bare MgO(100), changing the ligands", "Adsorption of the compounds M(NMe2)4 on bare MgO(100), changing the central atom M", "Adsorption of Ti(NMe2)4 on bare oxides, changing the oxide"], "definition": "The energy of the slab with one adsorbate, less those of the relaxed clean slab and the free adsorbate, so that a negative one means binding. It has no zero-point, thermal or spin–orbit term.", "method": "Plane-wave PAW DFT, with a dipole correction and Gaussian smearing of 0.01 eV, extrapolated to none. r²SCAN+rVV10 relaxed the slabs at a cutoff of 570 eV with the Γ point. rev-vdW-DF2, RPBE-D3, HSE06-D3 and ωB97M-V are self-consistent single points on those structures, at 510 eV (570 for ωB97M-V). D3 is the dftd3 library's, with zero damping for RPBE and Becke–Johnson damping for HSE06. The free adsorbate is in a box, at Γ, relaxed from a conformer that the learned potential OrbMol chose. The DFT code's cutoffs are the middle of a smooth edge, and its single points have its search for lower electronic states. The slab's runs have no spin, and that with the adsorbate was tested for a magnetic state.", "slab": "The slab was cut from the bulk crystal, with 3 planes, of which the lowest is held. Its back is bare and relaxed. Its cell has 48 Mg and 48 O, and one adsorbate on one side, which is 0.71 per nm².", "search": "The learned potential PET-MAD with D3 and another learned potential proposed poses from 240 starts and 48 further moves. DFT took a few steps in 10 trials, and went on to relax 4. The search was for the whole molecule, and didn't look for its reactions, whose products may lie much lower. Starts were put in contact, so a barrier may lie between the gas and a structure here.", "known_errors": "Against 25 measured energies of small molecules on bare MgO, TiO₂ and ZnO, r²SCAN+rVV10 passed our check. It missed them by 0.12 eV on average (20% of their mean), always binding too strongly, and changes between like cases by 0.08 eV (23%). The other methods' errors in the energies were 9% in rev-vdW-DF2, 17% in RPBE-D3, 24% in HSE06-D3 and 19% in ωB97M-V. None of those adsorbates had Ti, so this case counts as unchecked. In 76 adsorptions of molecules on silicon and, less often, its oxide and nitride, mostly weak ones, the mean differences from our values corrected to CCSD(T) were 8% (0.05 eV) for r²SCAN+rVV10, 10% for rev-vdW-DF2, 12% for ωB97M-V, 15% for RPBE-D3 and 17% for HSE06-D3. In 70 random cases, two searches that were at least as thorough as this one differed by over 0.05 eV in five (by up to 1.2 eV, or about 50%), and in a sixth only one of them found a minimum with the molecule whole. So a lower structure is missed in a few per cent or more. In 25 cases, 1.3 to 2 times the area moved the energy by 0.02 eV on average (1%), and 0.19 at most. In 27 cases on nine crystalline faces, a slab half as thick again moved it by 0.01 eV on average (1%) and 0.08 at most, but on rutile TiO₂(110) the thickness moved it by up to 0.3 eV (12%).", "adsorption_energy_eV": {"r²SCAN+rVV10": -1.24, "rev-vdW-DF2": -0.81, "RPBE-D3": -1.55, "HSE06-D3": -1.65, "ωB97M-V": -1.27}, "agreement": "The 5 functionals agree on the sign. They span 0.84 eV, or 68% of r²SCAN+rVV10's value.", "log10_of_the_desorption_rate_per_s": {"about": "Only an estimate, which takes the binding energy for the barrier. Its prefactor of 1e16 per second is assumed, and could be off by two or three powers of ten. Each 0.1 eV of error in the energy is about another, and r²SCAN+rVV10 mostly binds too strongly, so the true rate is probably higher, and may lie outside the range. A reaction may come first.", "150 °C": {"r²SCAN+rVV10": 1, "range_over_the_functionals": [-4, 6]}, "300 °C": {"r²SCAN+rVV10": 5, "range_over_the_functionals": [1, 9]}}, "in_r²SCAN+rVV10": {"geometry": {"about": "A bond here is a distance within 0.4 Å of the sum of two covalent radii, or 0.3 Å with H.", "binding": "Its Ti is bonded to 1 O of the surface; 3 of its N are each bonded to 1 Mg of the surface.", "bonds_to_the_surface": {"adsorbate Ti (which had bonds to 4 N) to surface O (which had bonds to 5 Mg)": {"ang": [2.19], "bond_index_ICOBI": [0.43]}, "adsorbate N (which had bonds to 2 C and 1 Ti) to surface Mg (which had bonds to 5 O)": {"ang": [2.32, 2.33, 2.35], "bond_index_ICOBI": [0.11, 0.11, 0.08]}}, "height_of_its_lowest_N_over_the_outermost_Mg_and_O_ang": 2.38, "its_most_changed_bonds_free_and_adsorbed_ang": {"Ti–N": [[1.913, 2.051], [1.913, 2.049], [1.913, 1.969], [1.913, 1.961]], "C–N": [[1.442, 1.462], [1.442, 1.46], [1.442, 1.459], [1.447, 1.462]], "C–H": [[1.1, 1.088], [1.1, 1.089], [1.094, 1.085], [1.09, 1.096]]}, "largest_move_in_the_slab_but_for_H_ang": {"O": 0.4}, "shortest_distance_to_its_periodic_images_ang": 4.78}, "parts_of_the_energy_eV": {"straining_the_slab": 0.68, "straining_the_adsorbate": 1.67, "between_its_periodic_images_without_the_slab": -0.02, "joining_the_two_in_those_shapes": -3.57}, "rVV10's_term_within_the_whole_eV": -0.86, "bader_charges_e": {"net_on_the_adsorbate's_atoms": -0.23, "at_its_closest_bonds_before_and_after": {"adsorbate Ti (which had bonds to 4 N)": [2.07, 2.1], "surface O (which had bonds to 5 Mg)": [-1.74, -1.64], "adsorbate N (which had bonds to 2 C and 1 Ti)": [-1.22, -1.23], "surface Mg (which had bonds to 5 O)": [1.74, 1.75]}}, "dipole_of_the_free_adsorbate_debye": 0.01, "shift_of_the_vacuum_level_on_adsorption_eV": -0.2, "other_relaxed_structures": [{"binding": "Its Ti is bonded to 1 O of the surface; 2 of its N are each bonded to 1 Mg of the surface. Within the slab 1 Mg–O bond opened.", "closest_bonds": ["adsorbate Ti (which had bonds to 4 N) to surface O (which had bonds to 5 Mg), 1.94 Å", "adsorbate N (which had bonds to 2 C and 1 Ti) to surface Mg (which had bonds to 5 O), 2.19 Å"], "energy_from_the_same_zero_eV": -1.18}], "structure": {"about": "In Å, from the slab's nearest atom, with z along the outward normal.", "cell_ang": [[11.866, 0.0, 0.0], [0.0, 11.866, 0.0], [0.0, 0.0, 28.0]], "adsorbate": ["Ti -0.34 -0.35 2.14", "C -0.06 2.59 2.41", "N -1.05 1.57 2.07", "C -2.24 1.86 2.86", "H -0.35 3.57 2.01", "H 0.05 2.69 3.49", "H 0.92 2.37 1.98", "H -2.03 1.80 3.94", "H -3.06 1.19 2.63", "H -2.59 2.88 2.65", "C 1.81 -2.31 2.82", "N 1.57 -1.09 2.06", "C 2.65 -0.17 2.41", "H 1.75 -2.15 3.90", "H 1.09 -3.09 2.56", "H 2.81 -2.71 2.58", "H 2.49 0.83 2.01", "H 3.61 -0.51 2.01", "H 2.77 -0.09 3.50", "C 0.54 0.47 4.86", "N -0.36 -0.38 4.10", "C -1.16 -1.12 5.05", "H 1.18 1.07 4.21", "H 1.20 -0.13 5.51", "H -0.01 1.16 5.51", "H -1.86 -1.80 4.56", "H -0.53 -1.73 5.72", "H -1.74 -0.45 5.70", "C -1.47 -3.12 2.30", "N -1.74 -1.71 1.98", "C -3.13 -1.39 2.29", "H -1.36 -3.29 3.38", "H -2.32 -3.73 1.95", "H -0.58 -3.46 1.79", "H -3.31 -1.29 3.37", "H -3.42 -0.47 1.79", "H -3.78 -2.19 1.92"], "nearest_atoms_of_the_slab": ["O 0.00 0.00 0.00", "O -2.97 0.03 -0.41", "Mg 1.54 -1.48 -0.22", "O 0.02 -2.97 -0.40", "Mg -1.48 1.55 -0.22", "Mg -1.54 -1.53 -0.36", "O 0.03 2.99 -0.46", "Mg -4.45 -1.47 -0.47", "O 2.99 0.04 -0.46", "O -2.99 -2.98 -0.46", "Mg -1.47 -4.45 -0.46", "Mg 1.52 1.52 -0.46", "Mg 4.47 -1.47 -0.46", "Mg -1.47 4.47 -0.46", "O 3.00 -2.96 -0.39", "O -2.96 3.00 -0.39", "Mg -4.44 1.50 -0.45", "O 2.98 2.98 -0.39", "Mg 1.50 4.47 -0.46", "Mg 1.50 -4.44 -0.45", "Mg 4.47 1.50 -0.46", "O -5.92 -2.95 -0.41", "O -2.96 -5.92 -0.41", "Mg -4.44 -4.44 -0.47", "O 0.01 -5.92 -0.40", "O -5.92 0.02 -0.40", "Mg 4.46 -4.43 -0.44"]}}, "orbital_levels_from_the_vacuum_eV": {"about": "A thin slab's edges differ from a thick crystal's, and may be those of either face. An empty level within 1.2 eV of the vacuum is left out.", "r²SCAN+rVV10": {"clean_slab_over_the_whole_zone": {"highest_filled": -5.45, "lowest_empty": -1.36}, "free_adsorbate": {"highest_filled": -4.76, "lowest_empty": -1.29}, "with_the_adsorbate_on_the_mesh": {"highest_filled": -4.51, "lowest_empty": -1.92, "shares_of_those_on_the_adsorbate": [0.97, 0.95]}}, "HSE06": {"clean_slab_over_the_whole_zone": {"highest_filled": -6.1, "lowest_empty": -1.22}, "free_adsorbate": {"highest_filled": -5.4}, "with_the_adsorbate_on_the_mesh": {"highest_filled": -5.09, "lowest_empty": -1.41, "shares_of_those_on_the_adsorbate": [0.97, 0.95]}}}, "runs_below": "They are those on the slab with its adsorbate, and any that ran out of memory. The references' had like inputs, and are left out with their warnings. The first steps were stopped after six on purpose, which the DFT code can call a failure.", "run_times": ["run in the DFT code that needed more memory, 2 runs: 79 to 760 s each on 8 vCPUs (AMD EPYC, Intel Xeon).", "relaxations with a learned potential, and not DFT (133 atoms): 48 s on one shared H100.", "search for poses with the learned potential PET-MAD-S 1.6.0 and D3 (133 atoms): 2,350 s on 16 vCPUs (AMD EPYC).", "r²SCAN+rVV10 first steps from several poses in the DFT code, 3 runs (133 atoms): 359 to 761 s each on 8 vCPUs (AMD EPYC, Intel Xeon).", "r²SCAN+rVV10 relaxation, 4 runs (133 atoms): 130 to 445 s each on 8 vCPUs (AMD EPYC, Intel Xeon).", "r²SCAN+rVV10 single point, 2 runs (133 atoms): 182 to 281 s each on 8 vCPUs (AMD EPYC).", "rev-vdW-DF2 and RPBE single points (133 atoms): 37 s on 8 vCPUs (AMD EPYC).", "HSE06 single point (133 atoms): 524 s on 8 vCPUs (Intel Xeon).", "ωB97M-V single point (133 atoms): 1,814 s on 16 vCPUs (Intel Xeon)."]}